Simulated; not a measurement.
{"formula": "VMnAl2", "space_group": "F-43m", "property": "plasma frequency and Fermi velocity", "method": {"name": "r²SCAN", "program": "The DFT code and BoltzTraP2 26.3.1", "known_error": "In our tests on 28 metals, its plasma frequencies missed the measured ones by 13% in the median and were mostly too high, most of all in the magnets Fe and FeSn, at 1.7 and 2.6 times the measured."}, "notes": ["BoltzTraP2 interpolated the bands from 120 irreducible k-points. The sums over the Fermi surface are at 300 K, without spin–orbit coupling. The plasma frequency is Drude's, unscreened. All electrons are taken to have one mean free path λ, which isn't calculated. Correlations that make electrons heavier are left out.", "These are the figures of the magnetic order that is given, and can change much with that order.", "The remaining notes are on the crystal's structure and ground state.", "r²SCAN can give a metal moments that are too large, or that the real one lacks, and can choose the wrong order."], "structure": {"cell": {"a": 6.058}, "sites": [["V", "4a", 0, 0, 0], ["Mn", "4c", 0.25, 0.25, 0.25], ["Al", "4b", 0.5, 0.5, 0.5], ["Al", "4d", 0.75, 0.75, 0.75]], "relaxed_in": "r²SCAN", "starting_structure": "a calculated one from the Open Quantum Materials Database"}, "values": {"plasma_frequency_eV": 2.57, "rms_fermi_velocity_1e5_m_per_s": 2.61, "resistivity_times_mean_free_path_1e-16_ohm_m2": 23.8, "spin_polarisation_of_current_percent": 40}, "ground_state": {"method": "r²SCAN", "program": "dft", "energy_above_hull_meV_per_atom": 59, "magnetic_order": "ferrimagnetic"}, "notes_on_the_results": {"notes": ["The mean plasma frequency is 2.15 eV for the majority spin and 1.41 eV for the minority spin, which add in squares. In these sums the two spins have 0.09 and 0.43 states per eV and atom, with root-mean-square velocities of 5.26 and 1.57 × 10⁵ m/s. With one relaxation time, the current's spin polarisation is 40%, in favour of the majority spin."]}, "run_times": {"this_property": ["r²SCAN single point with band energies, 3 runs (4 atoms, 16×16×16 k-mesh, spin-polarised): from 18 s (bands at 56 k-points) to 24 s (bands at 320 k-points) on 4 vCPUs (AMD EPYC), summing to 62 s.", "BoltzTraP2, band interpolation and Boltzmann transport, 2 runs (4 atoms, 5 bands): 8 s (120 irreducible k-points) and 9 s (56 irreducible k-points) on 4 vCPUs (AMD EPYC).", "Together these used 5.3 vCPU-minutes."]}}